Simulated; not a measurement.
{"formula": "Nb3Br8", "space_group": "P-3m1", "property": "magnetic ground state among collinear orders", "method": {"name": "r²SCAN+rVV10", "program": "dft", "known_error": "On insulators without a U in our tests, it told rightly whether a magnet has a net moment or is an antiferromagnet in 124 of 135, missed measured ordered moments by 0.4 μB on average, and gave an order to 9 of 22 that really have none. Its competing phases and elements may have used one too. Put on one zero, their energies agreed within 0.13 meV per atom in nine of ten, but about one magnetic run in fifty ended in another state."}, "notes": ["The moments are spins alone, and a site's is that within a sphere whose radius is about 0.4 of its atom's shortest bond."], "caution": "Some of these results are doubtful; see the notes after them.", "values": {"magnetic_order": "antiferromagnetic", "kind_of_order_is_decided_in_this_method": false, "net_moment_μB_per_formula_unit": 0.0, "site_moments_μB": {"Nb": [0.19, -0.19]}, "list_of_orders": [{"order": "the ground state's order (spins opposed in none of the Nb–Nb pairs at 4.23 Å, all at 6.46 Å and all at 6.67 Å)", "energy_meV_per_magnetic_atom": -0.8}, {"order": "spins opposed in none of the Nb–Nb pairs at 4.23 Å, all at 6.46 Å and none at 6.67 Å", "energy_meV_per_magnetic_atom": -0.4}, {"order": "spins opposed in none of the Nb–Nb pairs at 4.23 Å, none at 6.46 Å and all at 6.67 Å", "energy_meV_per_magnetic_atom": -0.4}, {"order": "parallel spins", "energy_meV_per_magnetic_atom": 0}]}, "structure": {"cell": {"a": 7.09, "c": 13.031}, "sites": [["Nb", "6i", 0.4679, 0.5321, 0.246], ["Br", "2d", "1/3", "2/3", 0.0942], ["Br", "2d", "1/3", "2/3", 0.646], ["Br", "6i", 0.1633, 0.8367, 0.8637], ["Br", "6i", 0.1673, 0.8327, 0.381]], "relaxed_in": "r²SCAN+rVV10", "starting_structure": "a calculated one from the Materials Cloud three-dimensional crystals database, as copied in the data set Massive Atomic Diversity"}, "ground_state": {"method": "r²SCAN+rVV10", "program": "dft", "energy_above_hull_meV_per_atom": 0}, "notes_on_the_results": {"notes": ["By their coarse meshes of k-points, the list's energies can be several meV off.", "The magnetic order is undecided, since the lowest states are too close to rank with confidence. One of them has a net moment of 1.0 μB per formula unit, and the values are for another. Spins are parallel out to 6.18 Å, and opposed in all of the Nb–Nb pairs at 6.46 Å and in all at 6.67 Å. The spins form alternating (001) layers, 6.4 to 6.6 Å apart.", "This is the lowest state found from 16 collinear starts. The list's distances and energies, per Nb, are from rougher runs with fewer k-points, on the structure relaxed from parallel spins. With the full k-points, and relaxed only where that promised a gain, this state lies 0.8 meV per Nb below parallel spins. Relaxing this order promised next to no gain, so its structure is the one to which the parallel start relaxed. The gap depends on the order: in r²SCAN+rVV10 and on the same k-points, another state, with a net moment of 1.0 μB per formula unit, has a gap that is 0.15 eV narrower. The list leaves out further states, from +0.6 up.", "Where a spin is spread over several atoms, as here, the gap in r²SCAN+rVV10 was typically about half of HSE06's in our tests."]}}